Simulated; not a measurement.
{"formula": "Sc4Co2In5", "space_group": "P2/m", "property": "plasma frequency and Fermi velocity", "method": {"name": "r²SCAN", "program": "The DFT code and BoltzTraP2 26.3.1", "known_error": "In our tests on 28 metals, its plasma frequencies missed the measured ones by 13% in the median and were mostly too high, most of all in the magnets Fe and FeSn, at 1.7 and 2.6 times the measured."}, "notes": ["BoltzTraP2 interpolated the bands from 5090 irreducible k-points. The sums over the Fermi surface are at 300 K, without spin–orbit coupling. The plasma frequency is Drude's, unscreened. All electrons are taken to have one mean free path λ, which isn't calculated. Correlations that make electrons heavier are left out.", "These are the figures of the magnetic order that is given, and can change much with that order.", "The remaining notes are on the crystal's structure and ground state.", "r²SCAN can give a metal moments that are too large, or that the real one lacks, and can choose the wrong order."], "structure": {"cell": {"a": 7.456, "b": 3.318, "c": 9.117, "beta": 95.31}, "sites": [["Sc", "2m", 0.2912, 0, 0.5641], ["Sc", "2m", 0.316, 0, 0.1621], ["Co", "2n", 0.4298, 0.5, 0.3744], ["In", "1b", 0, 0.5, 0], ["In", "2n", 0.0458, 0.5, 0.3329], ["In", "2n", 0.3459, 0.5, 0.8587]], "relaxed_in": "r²SCAN", "starting_structure": "a calculated one, made by putting other elements into a structure from the Materials Project or the Crystallography Open Database and relaxing it with the learned potential PET-OMat"}, "values": {"plasma_frequency_eV": 3.65, "rms_fermi_velocity_1e5_m_per_s": 5.09, "resistivity_times_mean_free_path_1e-16_ohm_m2": 20.9, "lowest_plasma_frequency_eV": 2.64, "highest_plasma_frequency_eV": 4.93, "resistivity_times_mean_free_path_along_best_axis_1e-16_ohm_m2": 12.4, "resistivity_times_mean_free_path_along_worst_axis_1e-16_ohm_m2": 35.0, "spin_polarisation_of_current_percent": 13}, "ground_state": {"method": "r²SCAN", "program": "dft", "energy_above_hull_meV_per_atom": 0, "magnetic_order": "ferromagnetic"}, "notes_on_the_results": {"notes": ["The plasma frequency is 4.93 eV along b, 2.94 along [101] and 2.64 at 12° from [10−1], with a root mean square of 3.65.", "The resistivity times λ is 12.4 × 10⁻¹⁶ Ω m² along b, 29.2 at 5° from [101] and 35.0 at 7° from [10−1], with a harmonic mean of 20.9.", "The mean plasma frequency is 2.74 eV for the majority spin and 2.40 eV for the minority spin, which add in squares. In these sums the two spins have 0.22 and 0.18 states per eV and atom, with root-mean-square velocities of 5.20 and 4.96 × 10⁵ m/s. With one relaxation time, the current's spin polarisation is 13%, in favour of the majority spin."]}, "run_times": {"this_property": ["r²SCAN single point with band energies, 17 runs (11 atoms, 400 k-points, spin-polarised): from 33 s (bands at 95 k-points) to 83 s (bands at 727 k-points) on 16 vCPUs (AMD EPYC), summing to 17 min.", "BoltzTraP2, band interpolation and Boltzmann transport, 4 runs (11 atoms): from 5 s (14 bands, 95 irreducible k-points) to 25 s (15 bands, 1,870 irreducible k-points) on 4 vCPUs (AMD EPYC), summing to 46 s.", "BoltzTraP2, band interpolation and Boltzmann transport (11 atoms, 16 bands, 5,090 irreducible k-points): 68 s on 32 vCPUs (Intel Xeon).", "Together these used 5.1 vCPU-hours."]}}